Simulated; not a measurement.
{"formula": "Rh3Ir2", "space_group": "P2_1/m", "property": "relaxed structure and formation energy", "method": {"name": "r²SCAN", "program": "our DFT code", "known_error": "On alloys and other crystals with few anions or none in our tests, it missed measured formation enthalpies by 0.05 eV per atom and volumes by 1.5% on average. Its competing phases and elements may have used any of our builds. Put on one zero, their energies agreed within 0.13 meV per atom in nine of ten, but about one magnetic run in fifty ended in another state."}, "notes": ["A learned potential took the relaxation's first steps, and DFT finished it. No distortion of lower symmetry was looked for, except any that an order of spins or orbitals brings, so the crystal may be unstable against one.", "The values with spin–orbit coupling rest on a further run, with no atom moved. All the others leave it out. In our tests on six compounds, our DFT code and VASP differed by 0.01 eV per atom on average in the coupling's effect on the formation energy.", "The hull is built from a list of measured and predicted phases of these elements, in the same method. Most of those were relaxed by a learned potential and then loosely by DFT, which in a few left the potential's cell as it was.", "In our tests the cohesive energies of 22 transition metals missed by 0.4 eV per atom on average, and a compound carries its elements' errors in proportion.", "The states at the Fermi level are averaged over about 0.1 eV.", "A label such as Rh1 counts that element's sites, in the structure's order.", "The formation energy is relative to fcc Rh and fcc Ir."], "values": {"formation_energy_eV_per_atom": -0.023, "energy_above_hull_meV_per_atom": 3, "cohesive_energy_eV_per_atom": 6.14, "band_gap_eV": 0.0, "states_at_fermi_level_per_eV_per_atom": 1.1, "unenhanced_sommerfeld_coefficient_mJ_per_K2_per_mol_of_atoms": 2.6, "density_g_per_cm3": 16.56, "volume_Å3_per_atom": 13.9, "magnetic_order": "none", "formation_energy_with_spin_orbit_eV_per_atom": -0.033, "band_gap_with_spin_orbit_eV": 0.0, "states_at_fermi_level_with_spin_orbit_per_eV_per_atom": 1.1, "dimensions_of_bonding": 3, "is_polar": false, "nearest_neighbours_Å": {"Ir–Ir": 2.68, "Rh–Ir": 2.68, "Rh–Rh": 2.68}, "neighbours": {"Rh1": "8 Rh at 2.69 to 2.72 Å and 4 Ir (1 at 2.70 and 3 at 2.71 Å) [cuboctahedron]", "Rh2": "6 Rh (2 at 2.68, 2 at 2.70 and 2 at 2.71 Å) and 6 Ir (1 at 2.69, 3 at 2.70 and 2 at 2.71 Å) [cuboctahedron]", "Rh3": "6 Ir (1 at 2.68, 3 at 2.69 and 2 at 2.70 Å) and 6 Rh (2 at 2.70, 3 at 2.71 and 1 at 2.72 Å) [cuboctahedron]", "Ir1": "3 Ir (1 at 2.68 and 2 at 2.69 Å) and 9 Rh (3 at 2.69, 4 at 2.70 and 2 at 2.71 Å) [cuboctahedron]", "Ir2": "5 Ir (3 at 2.68 and 2 at 2.69 Å) and 7 Rh at 2.68 to 2.71 Å [cuboctahedron]"}, "lowest_mixture_of_other_formulas": [{"formula": "Rh2Ir", "space_group": "Immm", "share_of_atoms": 0.7, "formation_energy_eV_per_atom": -0.025, "structure_is_from": "Alexandria"}, {"formula": "Rh4Ir5", "space_group": "I4/mmm", "share_of_atoms": 0.3, "formation_energy_eV_per_atom": -0.028, "structure_is_from": "OQMD"}], "energy_above_that_mixture_meV_per_atom": 3}, "structure": {"cell": {"a": 6.032, "b": 3.817, "c": 6.038, "beta": 90.05}, "sites": [["Rh", "2e", 0.0515, 0.25, 0.1486], ["Rh", "2e", 0.6479, 0.25, 0.9521], ["Rh", "2e", 0.8494, 0.25, 0.5508], ["Ir", "2e", 0.25, 0.25, 0.7477], ["Ir", "2e", 0.4516, 0.25, 0.3517]], "relaxed_in": "r²SCAN", "before_relaxation": {"source": "a calculated one from the Alexandria database", "space_group": "P2_1/m", "cell": {"a": 6.094, "b": 3.852, "c": 6.098, "beta": 90.02}, "sites": [["Rh", "2e", 0.0516, 0.25, 0.1486], ["Rh", "2e", 0.6478, 0.25, 0.9522], ["Rh", "2e", 0.8491, 0.25, 0.5506], ["Ir", "2e", 0.2506, 0.25, 0.7474], ["Ir", "2e", 0.452, 0.25, 0.3523]]}}, "notes_on_the_results": {"notes": ["Another structure of this formula, one from our own calculations in space group C2/m, lies 3 meV per atom below the crystal, which counts as a tie, and has nearly the same volume.", "The relaxed crystal is itself among the listed phases, one from Alexandria.", "No lower state came from starting with parallel or opposed spins."]}, "run_times": {"relaxation_and_ground_state": ["The learned potential PET-MAD, first guess at the structure, which DFT may not use (10 atoms): 10 s on 4 vCPUs (AMD EPYC).", "Our DFT code, r²SCAN single point, 10 runs (10 atoms): from 9 s (216 k-points, light settings) to 26 s (216 k-points, spin-polarised, light settings) on 4 vCPUs, summing to 2.8 min.", "Our DFT code, r²SCAN single point, 11 runs (10 atoms, 216 k-points, spin-polarised, light settings): 7 to 20 s each on 16 vCPUs, summing to 2.1 min.", "Our DFT code, r²SCAN relaxation, 2 runs (10 atoms, 4 steps): 29 s (576 k-points) and 40 s (252 k-points) on 4 vCPUs (Intel Xeon).", "Our DFT code, r²SCAN single point with band energies (10 atoms, 320 k-points, bands at 435 k-points): 16 s on 16 vCPUs (AMD EPYC).", "Our DFT code, r²SCAN single point with density of states (10 atoms, 128 k-points, 1,024-point k-mesh for the density of states): 8 s on 16 vCPUs (AMD EPYC).", "Our DFT code, r²SCAN+SOC single point with density of states (10 atoms, 128 k-points, 1,024-point k-mesh for the density of states): 47 s on 16 vCPUs (AMD EPYC).", "Together these used 69 vCPU-minutes."]}}